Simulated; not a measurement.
{"formula": "Sr2YTaO6", "space_group": "I4/m", "property": "Seebeck coefficient against doping and temperature", "of": {"carriers": "holes"}, "method": {"name": "Boltzmann equation at a constant relaxation time, on HSE06's bands with spin–orbit coupling, as our own script fitted them to its levels and r²SCAN's", "program": "The DFT code and BoltzTraP2 26.3.1", "known_error": "In our only tests with gaps over 1 eV in r²SCAN, on three oxides and TiCoSb, whose gaps reach 2.2 eV, it fell short of all 14 measured coefficients, typically by a third."}, "notes": ["BoltzTraP2 interpolated the bands from 321 k-points that symmetry leaves distinct, and misses further points near the edges by about 2 meV.", "Each mass is that of one parabolic band with as many holes and the same conductivity or Seebeck coefficient.", "The values without an axis are for grains of all orientations side by side.", "While one sign of carrier conducts, the coefficient depends on how the relaxation time changes with energy, and not on its length. The second set of values has scattering in proportion to the density of states, which in doped crystals missed measurements by more, nearly always falling short, and sometimes had the wrong sign.", "Doping only moves the Fermi level in the static crystal's bands, which is crude at 10²¹ per cm³. Phonon drag and polarons are left out, and whether the crystal can be so doped or so heated isn't calculated.", "The remaining notes are on the crystal's structure and ground state.", "A real form can lie above another if it is made at high pressure or temperature. DFT can also misrank two forms, as r²SCAN puts rutile above anatase, and hcp Co above bcc.", "In a wide-gap oxide of Ti, V, Nb, Ta, Mo or W, the gap in r²SCAN is typically 0 to 15% below the measured edge of absorption, by our tests."], "caution": "Some of these results are doubtful; see the notes after them.", "structure": {"cell": {"a": 5.795, "c": 8.411}, "sites": [["Sr", "4d", 0, 0.5, 0.25], ["Y", "2a", 0, 0, 0], ["Ta", "2b", 0, 0, 0.5], ["O", "4e", 0, 0, 0.2633], ["O", "8h", 0.2029, 0.3278, 0]], "relaxed_in": "r²SCAN", "starting_structure": "a calculated one from the Materials Project"}, "values": {"net_doping_per_cm3": [1e+18, 1e+19, 1e+20, 1e+21], "seebeck_coefficient_microvolt_per_K": {"300 K": [821, 622, 424, 228], "600 K": [873, 675, 477, 278], "900 K": [908, 709, 511, 313]}, "seebeck_coefficient_with_scattering_by_density_of_states_microvolt_per_K": {"300 K": [765, 567, 371, 194], "600 K": [862, 664, 466, 271], "900 K": [905, 707, 509, 312]}, "seebeck_coefficient_by_axis_microvolt_per_K": {"a": {"300 K": [829, 630, 432, 233], "600 K": [872, 674, 475, 276], "900 K": [905, 707, 508, 310]}, "c": {"300 K": [801, 603, 405, 216], "600 K": [876, 678, 480, 283], "900 K": [914, 716, 517, 320]}}, "conductivity_over_relaxation_time_1e18_per_ohm_m_s": {"300 K": [0.009, 0.09, 0.9, 8.7], "600 K": [0.0073, 0.073, 0.73, 7.2], "900 K": [0.0064, 0.064, 0.64, 6.3]}, "conductivity_over_relaxation_time_by_axis_1e18_per_ohm_m_s": {"a": {"300 K": [0.0096, 0.096, 0.96, 9.6], "600 K": [0.008, 0.08, 0.8, 7.8], "900 K": [0.0069, 0.069, 0.69, 6.8]}, "c": {"300 K": [0.0078, 0.078, 0.77, 7.1], "600 K": [0.006, 0.06, 0.6, 5.9], "900 K": [0.0054, 0.054, 0.54, 5.3]}}, "fermi_level_below_the_valence_band_top_eV": {"300 K": [-0.18, -0.12, -0.06, 0.0], "600 K": [-0.42, -0.3, -0.18, -0.05], "900 K": [-0.67, -0.49, -0.31, -0.13]}, "conductivity_mass_in_electron_masses": {"300 K": [3.1, 3.1, 3.1, 3.2], "600 K": [3.8, 3.8, 3.9, 3.9], "900 K": [4.4, 4.4, 4.4, 4.5]}, "seebeck_mass_in_electron_masses": {"300 K": [13, 13, 13, 12], "600 K": [9.5, 9.5, 9.4, 9.2], "900 K": [8.2, 8.2, 8.2, 8.1]}, "highest_power_factor_over_relaxation_time_1e10_W_per_m_K2_s": {"300 K": 46, "600 K": 55, "900 K": 62}, "doping_at_that_power_factor_per_cm3": {"300 K": 1e+21, "600 K": 1e+21, "900 K": 1e+21}, "seebeck_coefficient_at_that_power_factor_microvolt_per_K": {"300 K": 228, "600 K": 278, "900 K": 313}, "gap_of_these_bands_eV": 5.39}, "ground_state": {"method": "r²SCAN", "program": "dft", "energy_above_hull_meV_per_atom": 16, "magnetic_order": "none"}, "notes_on_the_results": {"notes": ["The bands are r²SCAN's, corrected by a fit to HSE06's own levels at 54 k-points. Near the edges the fit misses a point that is left out of it by about 5 meV, on average.", "The bands have a gap of 5.39 eV, against a gap of 4.36 eV in r²SCAN with spin–orbit coupling.", "Within 0.3 eV of their top, the valence bands have maxima at the zone-boundary point k = (0.5, 0.5, 0) (2 valleys), at Γ (one valley, 0.03 eV lower), at a point near k = (0.13, 0.3, 0) (4 valleys, 0.06 eV lower), at Γ (one valley, 0.09 eV lower) and further off at other points. Here k is in the reciprocal axes of the conventional cell. Valleys with a barrier of under 15 meV between them count as one.", "The highest power factor is sought among the dopings of 10¹⁷ to 10²¹ per cm³ that give the coefficient the carriers' own sign, and leave the Fermi level within 0.5 eV of the gap. At 300, 600 and 900 K it is still rising at one of those limits.", "The remaining notes are on the crystal's structure and ground state.", "The crystal lies 16 meV per atom above another structure of this formula, a measured one (COD 2100266) in space group P2_1/c."]}, "run_times": {"this_property": ["r²SCAN+SOC single point with band energies, 5 runs (10 atoms, 4×4×4 k-mesh): from 7 s (bands at 12 k-points) to 25 s (bands at 148 k-points) on 16 vCPUs (AMD EPYC), summing to 79 s.", "r²SCAN+SOC single point with band energies, 2 runs (10 atoms, 4×4×4 k-mesh): 13 s (bands at 6 k-points) and 17 s (bands at 9 k-points) on 4 vCPUs (AMD EPYC).", "Gaussian-process model of a hybrid's correction to the bands, 3 runs: 3 s each on 4 vCPUs (AMD EPYC), summing to 9 s.", "HSE06+SOC single point with band energies, 2 runs (10 atoms, 3×3×3 k-mesh, light settings): 39 s (bands at 20 k-points) and 65 s (bands at 28 k-points) on 16 vCPUs (AMD EPYC).", "BoltzTraP2, band interpolation and Boltzmann transport (10 atoms, 12 bands, 321 irreducible k-points): 9 s on 4 vCPUs (AMD EPYC).", "BoltzTraP2, band interpolation and search for valleys (10 atoms, 12 bands, 321 irreducible k-points): 5 s on 4 vCPUs (AMD EPYC).", "Together these used 52 vCPU-minutes."]}}